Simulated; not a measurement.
{"formula": "TaWIr2", "space_group": "Pmma", "property": "Bader charges", "method": {"name": "r²SCAN, with Bader's analysis of the density", "program": "our DFT code", "known_error": "In our tests on over 100 crystals, our DFT code's and VASP's mean charges of an element differed by 0.01 e in the median, and by about 0.3 e at most, in perchlorates, where our DFT code's match a calculation with all the electrons."}, "notes": ["Sites are numbered by element in the order of the structure's list, and are given only where an element's atoms differ by 0.05 e or more.", "A Bader charge is not an oxidation state: in a salt it's usually smaller, and in an alloy it also counts how the atoms share the space.", "Our own script averages the atoms' charges, and gives any maximum of the density on a bond between two like atoms of a non-metal or metalloid to those atoms.", "Electrons between the atoms, as in an electride, count as an atom's unless the density has a maximum there.", "The values leave out spin–orbit coupling."], "structure": {"cell": {"a": 3.95, "b": 3.893, "c": 7.997}, "sites": [["Ta", "2e", 0.25, 0, 0.1335], ["W", "2e", 0.25, 0, 0.6149], ["Ir", "2f", 0.25, 0.5, 0.3786], ["Ir", "2f", 0.25, 0.5, 0.8721]], "relaxed_in": "r²SCAN", "starting_structure": "a calculated one from the Alexandria database"}, "values": {"mean_charges_e": {"Ta": 1.42, "W": 0.8, "Ir": -1.11}, "charges_of_unlike_sites_e": {"Ir1": -1.02, "Ir2": -1.2}, "mean_basin_volumes_Å3": {"Ta": 12.4, "W": 13.5, "Ir": 17.8}}, "ground_state": {"method": "r²SCAN", "program": "our DFT code", "energy_above_hull_meV_per_atom": 51, "magnetic_order": "none"}, "run_times": {"this_property": ["Our DFT code, r²SCAN single point with Bader charges (8 atoms, 700 k-points): 37 s on 4 vCPUs (AMD EPYC)."]}}